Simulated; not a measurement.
{"formula": "ScNiPd", "space_group": "C2/m", "property": "electric field gradients and quadrupole couplings", "method": {"name": "r²SCAN", "program": "our DFT code", "known_error": "In our tests on 74 crystals, 83 quadrupole couplings of various elements lay typically 10% from the measured ones, and within 25% four times in five, though small ones can be far off."}, "notes": ["The gradients are for atoms at rest. Vzz is the tensor's principal value of largest size. A coupling is the size of eQVzz/h, for the isotope's tabulated quadrupole moment Q (Stone, IAEA, INDC(NDS)-0833, 2021). A site's number counts its element's sites in the structure's order.", "The gradient at Ni is less sure than the known error says. In our repeats of gradients over 0.3 × 10²¹ V/m² that passed our other checks, our DFT code's and VASP's sizes differed by over a quarter at 17 of 48 sites of Ni and 12 of 44 of Ir, against 4% of all others."], "caution": "Some of these results are doubtful; see the notes after them.", "values": {"sites": {"Sc": {"Vzz_1e21_V_per_m2": 1.46, "asymmetry": 0.41, "Vzz_axis": "at 85° to its shortest bond (to Ni)", "isotope": "45Sc", "quadrupole_coupling_size_MHz": 7.78, "highest_NQR_line_MHz": 1.64}, "Ni": {"Vzz_1e21_V_per_m2": 4.41, "asymmetry": 0.11, "isotope": "61Ni", "quadrupole_coupling_size_MHz": 17.3, "highest_NQR_line_MHz": 8.66}, "Pd1": {"Vzz_1e21_V_per_m2": -9.77, "asymmetry": 0.69, "isotope": "105Pd", "quadrupole_coupling_size_MHz": 156, "highest_NQR_line_MHz": 43.4}, "Pd2": {"Vzz_1e21_V_per_m2": -11.3, "asymmetry": 0.7, "isotope": "105Pd", "quadrupole_coupling_size_MHz": 180, "highest_NQR_line_MHz": 50.2}}}, "structure": {"cell": {"a": 8.217, "b": 4.065, "c": 5.465, "beta": 100.94}, "sites": [["Sc", "4i", 0.3439, 0, 0.214], ["Ni", "4i", 0.3308, 0, 0.6897], ["Pd", "2a", 0, 0, 0], ["Pd", "2c", 0, 0, 0.5]], "relaxed_in": "r²SCAN", "starting_structure": "a calculated one from the Alexandria database"}, "ground_state": {"method": "r²SCAN", "program": "our DFT code", "energy_above_hull_meV_per_atom": 102, "magnetic_order": "none"}, "notes_on_the_results": {"notes": ["The gradient at Pd1 and Pd2 is what is left of large parts that cancel. In our repeats of gradients over 0.3 × 10²¹ V/m² that passed our other checks, our DFT code's and VASP's sizes differed by over a quarter at 3 of 36 sites of Pd and 12 of 55 of Pt.", "At Ni, Pd1 and Pd2, a coarser mesh of k-points may change the gradient by up to a quarter, or by 0.04 × 10²¹ V/m² where it is small."]}, "run_times": {"this_property": ["Our DFT code, r²SCAN single point with electric field gradients, 2 runs (6 atoms): 22 s (2,160 k-points) and 41 s (4,500 k-points) on 16 vCPUs (Intel Xeon)."]}}